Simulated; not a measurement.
{"formula": "C10H8F3NO3S", "space_group": "P2_1", "property": "refractive index and optical absorption", "method": {"name": "r²SCAN+rVV10 by independent particles, moved to HSE06's gap, without excitons, local fields, phonons or spin–orbit coupling", "program": "dft", "known_error": "In our tests on three crystals of molecules or rare-gas atoms the refractive index was 6 to 9% too high, partly because their relaxed cells are denser than the measured ones."}, "notes": ["Local fields, which are strong in a molecule or a molecular ion, would lower the index most along its bonds, and can halve the birefringence, though they hardly changed a carbonate's.", "The onsets rest on HSE06's gap, which is too narrow in such crystals, and leave out excitons, which lower a real edge and so take back much of that error, or reverse it. In our two tests, that gap lay 0.3 and 0.4 eV above the measured edge of absorption.", "Coordinates of k are in the reciprocal axes of the conventional cell.", "The remaining notes are on the crystal's structure and ground state.", "In a crystal of molecules, the gap in r²SCAN+rVV10 was typically 35 to 45% narrower than by G₀W₀ in our tests."], "values": {"refractive_index_at_long_wavelengths": 1.69, "electronic_permittivity": 2.86, "refractive_index_at_589_nm": 1.72, "refractive_index_at_589_nm_by_polarisation": {"along b": 1.67, "at 32° from a": 1.68, "at 24° from c": 1.81}, "birefringence_at_long_wavelengths": 0.123, "birefringence_at_589_nm": 0.135, "abbe_number": 33, "onset_of_direct_absorption_at_1_per_μm_eV": 5.4, "onset_above_band_gap_eV": 0.07, "onset_of_direct_absorption_at_10_per_μm_eV": 5.41, "direct_absorption_at_589_nm_per_μm": 0, "efficiency_of_an_ideal_solar_cell_0.5_μm_thick_by_direct_absorption_percent": 0.0}, "structure": {"cell": {"a": 7.708, "b": 7.844, "c": 8.692, "beta": 98.23}, "sites": [["C", "2a", 0.0015, 0, 0.1502], ["C", "2a", 0.0839, 0.4086, 0.6126], ["C", "2a", 0.1366, 0.6181, 0.7937], ["C", "2a", 0.1498, 0.0945, 0.093], ["C", "2a", 0.1817, 0.0694, 0.9407], ["C", "2a", 0.2518, 0.2115, 0.187], ["C", "2a", 0.3109, 0.1622, 0.8814], ["C", "2a", 0.3622, 0.7923, 0.4209], ["C", "2a", 0.382, 0.303, 0.1281], ["C", "2a", 0.4114, 0.2801, 0.9753], ["H", "2a", 0.0601, 0.4147, 0.9411], ["H", "2a", 0.0771, 0.7369, 0.7475], ["H", "2a", 0.1033, 0.9772, 0.8683], ["H", "2a", 0.2297, 0.2315, 0.3061], ["H", "2a", 0.248, 0.6409, 0.8828], ["H", "2a", 0.3325, 0.143, 0.7619], ["H", "2a", 0.4597, 0.3949, 0.2012], ["H", "2a", 0.5124, 0.3528, 0.9303], ["O", "2a", 0.0959, 0.3189, 0.5015], ["O", "2a", 0.1982, 0.5304, 0.6652], ["O", "2a", 0.2115, 0.6872, 0.1453], ["N", "2a", 0.0491, 0.9014, 0.2956], ["S", "2a", 0.1569, 0.7091, 0.2992], ["F", "2a", 0.3242, 0.8634, 0.5513], ["F", "2a", 0.4414, 0.9051, 0.3415], ["F", "2a", 0.4698, 0.6606, 0.4566]], "relaxed_in": "r²SCAN+rVV10", "starting_structure": "a measured one from the Crystallography Open Database"}, "ground_state": {"method": "r²SCAN+rVV10", "program": "dft", "energy_above_hull_meV_per_atom": 323, "magnetic_order": "none"}, "notes_on_the_results": {"notes": ["Every transition is moved up by 0.94 eV, which makes the least direct gap 5.40 eV, as in HSE06. The band gap in HSE06 is 5.33 eV, and without phonons nothing is absorbed between the two.", "The transition across r²SCAN+rVV10's least direct gap, at a point near k = (0.05, 0.43, −0.47), is weak: its Kane energy 2|p|²/m is 0.47 eV, as a mean over polarisations. Several states lie at each end, and the Kane energy is summed over those at one end. The first transition at that point whose mean Kane energy is 1 eV or more lies 0.32 eV higher. But absorption is strong just above that gap, so the transition across the least direct gap doesn't describe the edge.", "Up to 12 eV, the mean ε₂, smoothed by 0.1 eV, has peaks of 3.9 at 6.3 eV, 1.1 at 7.5 eV and 1.9 at 8.6 eV.", "The remaining notes are on the crystal's structure and ground state.", "Its volume ends 7% smaller than in the measured structure from which it began. The calculation leaves out thermal and zero-point expansion."]}, "run_times": {"this_property": ["HSE06 single point with band energies (52 atoms, 12 k-points, bands at 7 k-points): 47 s on 16 vCPUs (AMD EPYC).", "r²SCAN+rVV10 single point with independent-particle optics (52 atoms, 36 k-points, 224 bands, k·p interpolation between the k-points): 50 s on 16 vCPUs (AMD EPYC).", "r²SCAN+rVV10 single point with independent-particle optics (52 atoms, 36 k-points, 1 k-point for the optics, 79 empty bands): 38 s on 16 vCPUs (AMD EPYC).", "Together these used 36 vCPU-minutes."]}}